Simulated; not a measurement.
{"material": "amorphous SiO₂/largely crystalline HfO₂ with an oxide layer of C, at 10.9×10¹⁴ cations/cm²", "family": "thinner and thicker dipole layers between amorphous silica and largely crystalline hafnia", "design": {"dopant": "C", "codopant": null, "share": 50, "cations": 12}, "added_cations_1e14_per_cm2": {"C": 10.88}, "method": "Learned potentials made this structure. NEP89 quenched the two films, and PET-MAD relaxed them, and then, with every mass set to 25 u, melted the middle of the stack at 5000 K, held it at 3200 K for 4.5 ps, cooled it to 1400 K in 9 ps and then to 100 K, and relaxed it. r²SCAN at 500 eV (PAW, Γ point, dipole correction) then relaxed it for up to 12 steps, towards 0.12 eV/Å. Atoms tagged 0 stayed where the potentials put them, and those tagged 2 moved as one body. The undoped stacks' and crystalline oxides' values were calculated beforehand in the DFT code, with the same PAW files. A threshold shift is the vacuum step of a blank, which is the same stack with a layer of HfO₂, less this stack's. In trials with C alone, at eight cations a cell, no chain of bonds joined the silica to the hafnia in 12 of 16 cells. The shift of such a cell is that of two separate faces with the oxide between them, and not of a bonded gate stack. About half of the carbon was free CO₂. The blank's layer has as many cations as this one. What HSE06 adds to the blank is taken from a blank with eight. No cell was tested for whether bonds still join the silica to the hafnia.", "check_against_measurements": "At this dose the method failed its check. With La, Al and Y, mean shifts from the blank were 0.37 V off, where predicting no shift gives 0.29, though the three came out in the measured order. From the stack with no layer, which wasn't the check's zero, they were 0.20 V off. The measured values were interpolated or scaled from other doses, and the other elements and quantities are unchecked at this one. No measured shift was compared for C.", "limits": "There is no silicon channel, gate metal or fixed charge, and the layer was put at the interface by hand. The potentials have no explicit long-range electrostatics. PET-MAD's energies favour large dipoles more than r²SCAN's do, so it probably exaggerates differences between layers. The slab's free faces can set its gap. The melt's height is fixed by an assumed volume for each oxide, which the added thickness mostly repeats.", "note": "This is one small glass. Its step scatters from glass to glass by 0.6 to 1.2 V, depending on the layer, so only the mean of many is a prediction. A state's shares are as the DFT code divides it among the atoms, and another division would give other shares.", "zero_of_the_shifts": "The blank only adds HfO₂ to HfO₂, which should shift nothing, yet its vacuum step lies 0.41 ± 0.05 V from that of the stack with no layer, for an unknown cause. So the zero of these shifts is unsure by about that much, and those from the blank were mostly more negative than the measured ones.", "r2SCAN": {"vacuum_step_hafnia_less_silica_eV": -0.544, "slab_gap_eV": 3.316, "highest_filled_state_shares": {"O": 0.96, "Si": 0.0, "Hf": 0.02, "C": 0.02}, "lowest_empty_state_shares": {"O": 0.33, "Si": 0.0, "Hf": 0.03, "C": 0.65}, "threshold_shift_V": -0.893, "largest_force_left_eV_per_angstrom": 1.54, "dopants": {"C": {"effective_coordination_number": 1.94, "oxygen_bond_angstrom": 1.165, "share_of_its_oxygens_on_Si": 0.0, "share_of_its_oxygens_on_Hf": 0.21}}, "Si_O_Si_bridges": 48, "oxygens_on_one_Si": 0, "O_O_bonds": 1}, "structure_from_the_learned_potentials": {"cell_angstrom": [10.5, 10.5, 32.0], "elements": "O O O O Si O Si O O O O O Si O O Si Si Si O Si Si O O O Si O Si O O Si O O O Si O O O O O Si Si O O Si O O O O O Si Si O O O O O O Si Si O Si O O O Si Si O O Si O O Si O Hf Hf O O O O O O O O O O O O Hf O O Hf Hf O O O Hf Hf O O Hf O Hf Hf O Hf Hf Hf Hf O O Hf O Hf O O O O O O O O O O Hf O O O O Hf Hf Hf Hf O O O O Hf O Hf O O Hf O O O O O O C C O C O C O C C O O O C O C O C O O O O O O O O C O O C O C O", "tags": "010011110010000101000110111100010010000011101100100010111111000110101101212112222211122112221222111211121121112222121111211121222112122222212111111111111111111111111111111111111111", "positions_angstrom": [[7.958, 3.794, 7.549], [6.077, 8.451, 9.947], [5.118, 6.359, 5.249], [9.864, 5.05, 5.998], [2.881, 9.74, 9.459], [0.9, 2.891, 9.754], [3.477, 4.288, 10.789], [6.293, 10.037, 11.957], [9.252, 0.925, 7.701], [0.346, 1.408, 5.568], [4.953, 4.24, 11.457], [6.62, 9.999, 7.563], [1.799, 3.466, 8.512], [5.679, 4.941, 7.338], [5.818, 0.955, 5.39], [0.228, 7.703, 11.935], [1.825, 1.175, 6.245], [5.96, 8.469, 11.576], [1.164, 7.209, 6.456], [4.845, 2.131, 5.941], [5.746, 4.946, 5.705], [6.543, 3.64, 9.597], [6.681, 2.234, 11.761], [1.703, 10.051, 6.251], [1.705, 1.95, 10.84], [4.57, 7.807, 12.154], [8.106, 6.359, 11.675], [7.508, 4.838, 11.821], [5.318, 7.782, 7.579], [0.31, 5.913, 7.03], [3.46, 8.271, 5.904], [2.673, 3.074, 11.549], [8.858, 8.914, 8.73], [5.643, 9.071, 8.512], [2.842, 8.682, 10.659], [2.117, 8.838, 8.33], [7.311, 4.863, 5.241], [4.976, 3.59, 5.189], [1.847, 2.175, 7.533], [2.095, 8.552, 6.731], [9.406, 7.49, 9.292], [10.431, 9.24, 12.378], [7.597, 0.563, 9.846], [9.296, 1.217, 6.071], [9.56, 6.641, 12.401], [3.239, 3.912, 9.198], [4.357, 10.012, 8.83], [9.771, 6.56, 8.056], [8.276, 6.652, 10.092], [6.4, 3.652, 8.022], [5.002, 7.804, 5.979], [8.697, 2.614, 5.495], [0.169, 7.673, 10.302], [8.28, 0.032, 5.522], [10.121, 0.14, 10.09], [8.684, 0.665, 12.242], [3.089, 5.873, 10.951], [8.911, 0.024, 9.011], [7.272, 0.751, 11.442], [1.72, 7.336, 12.498], [6.719, 10.214, 5.926], [3.318, 1.574, 5.667], [5.481, 2.404, 7.451], [0.787, 1.296, 12.017], [10.137, 0.189, 11.718], [8.514, 4.124, 6.053], [2.391, 0.696, 10.007], [6.064, 8.851, 5.301], [6.459, 3.745, 11.189], [7.086, 7.496, 12.232], [1.253, 4.799, 7.763], [3.09, 7.382, 11.576], [6.224, 2.423, 24.987], [8.657, 9.432, 22.663], [7.689, 2.421, 26.38], [9.698, 4.167, 18.924], [10.107, 4.25, 23.117], [0.971, 5.924, 24.99], [0.972, 9.428, 24.987], [0.974, 2.427, 24.997], [8.947, 9.437, 24.79], [3.735, 7.677, 26.746], [7.52, 7.682, 22.935], [9.956, 9.312, 21.135], [1.956, 6.015, 21.144], [6.542, 4.169, 26.809], [3.698, 9.438, 24.791], [0.734, 0.486, 21.186], [7.307, 2.408, 21.127], [3.734, 4.175, 26.757], [5.111, 7.672, 25.281], [7.694, 5.92, 26.379], [3.728, 0.627, 12.758], [1.297, 7.676, 26.799], [8.95, 2.424, 24.798], [5.105, 0.674, 25.279], [6.119, 4.166, 21.518], [0.628, 0.635, 19.159], [5.087, 4.75, 17.103], [10.356, 0.677, 25.282], [4.856, 0.67, 23.151], [6.06, 7.682, 21.502], [3.38, 9.442, 22.627], [6.547, 7.672, 26.805], [3.41, 5.924, 22.623], [6.115, 0.665, 21.514], [7.694, 9.425, 26.376], [3.56, 2.401, 22.734], [10.066, 0.638, 23.06], [2.342, 0.841, 22.516], [2.444, 5.924, 26.376], [6.221, 9.423, 24.991], [2.442, 2.425, 26.384], [8.981, 4.176, 26.753], [2.318, 3.986, 22.526], [1.29, 0.674, 26.808], [8.166, 2.041, 17.304], [4.762, 5.903, 21.172], [2.305, 7.672, 22.99], [7.584, 4.149, 22.928], [8.981, 0.673, 26.754], [10.062, 7.664, 23.152], [4.85, 4.192, 23.147], [8.622, 5.944, 22.686], [6.538, 0.674, 26.805], [6.533, 7.374, 16.273], [3.732, 0.677, 26.753], [1.293, 4.178, 26.811], [10.359, 7.677, 25.277], [8.765, 2.39, 22.637], [0.822, 7.675, 21.543], [10.358, 4.173, 25.285], [7.219, 5.916, 21.135], [8.948, 5.926, 24.793], [8.986, 7.678, 26.746], [3.701, 5.922, 24.793], [2.443, 9.428, 26.374], [3.699, 2.429, 24.799], [5.106, 4.17, 25.284], [9.957, 5.968, 21.157], [6.222, 5.92, 24.994], [0.675, 4.344, 21.388], [4.82, 7.651, 23.114], [7.219, 9.435, 21.129], [10.211, 1.829, 16.229], [2.249, 3.259, 17.201], [5.614, 9.853, 14.892], [5.534, 0.667, 19.088], [5.524, 4.385, 18.102], [3.155, 0.253, 13.695], [3.645, 6.592, 14.84], [6.62, 3.257, 14.884], [1.526, 6.188, 15.695], [2.038, 3.571, 18.286], [8.608, 6.967, 15.322], [4.634, 7.68, 18.511], [10.079, 8.246, 18.566], [3.642, 7.665, 17.934], [4.791, 2.427, 21.187], [8.114, 5.618, 18.065], [9.193, 1.915, 16.766], [1.816, 1.272, 19.608], [2.582, 6.397, 15.258], [7.509, 3.999, 14.962], [6.714, 10.206, 14.963], [1.869, 3.981, 19.367], [2.576, 10.369, 14.622], [4.766, 9.429, 21.212], [9.166, 8.722, 18.058], [5.728, 2.519, 14.829], [1.981, 9.289, 21.123], [5.957, 3.999, 19.11], [7.821, 0.044, 15.054], [4.881, 0.787, 18.172], [5.643, 7.676, 19.1], [0.49, 7.71, 19.067], [7.57, 7.166, 15.792], [10.305, 2.486, 21.232], [8.902, 4.896, 18.502], [7.551, 0.689, 22.94]]}, "structure_after_r2SCAN": {"cell_angstrom": [10.5, 10.5, 32.0], "elements": "O O O O Si O Si O O O O O Si O O Si Si Si O Si Si O O O Si O Si O O Si O O O Si O O O O O Si Si O O Si O O O O O Si Si O O O O O O Si Si O Si O O O Si Si O O Si O O Si O Hf Hf O O O O O O O O O O O O Hf O O Hf Hf O O O Hf Hf O O Hf O Hf Hf O Hf Hf Hf Hf O O Hf O Hf O O O O O O O O O O Hf O O O O Hf Hf Hf Hf O O O O Hf O Hf O O Hf O O O O O O C C O C O C O C C O O O C O C O C O O O O O O O O C O O C O C O", "tags": "010011110010000101000110111100010010000011101100100010111111000110101101212112222211122112221222111211121121112222121111211121222112122222212111111111111111111111111111111111111111", "positions_angstrom": [[7.958, 3.794, 7.549], [6.07, 8.449, 9.948], [5.118, 6.359, 5.249], [9.864, 5.05, 5.998], [2.887, 9.72, 9.469], [0.905, 2.883, 9.755], [3.474, 4.266, 10.8], [6.22, 10.044, 11.958], [9.252, 0.925, 7.701], [0.346, 1.408, 5.568], [4.952, 4.227, 11.452], [6.62, 9.999, 7.563], [1.799, 3.466, 8.512], [5.679, 4.941, 7.338], [5.818, 0.955, 5.39], [0.221, 7.7, 11.936], [1.825, 1.175, 6.245], [5.939, 8.464, 11.577], [1.164, 7.209, 6.456], [4.845, 2.131, 5.941], [5.746, 4.946, 5.705], [6.546, 3.634, 9.596], [6.679, 2.229, 11.761], [1.703, 10.051, 6.251], [1.692, 1.931, 10.849], [4.57, 7.766, 12.158], [8.098, 6.363, 11.67], [7.5, 4.844, 11.814], [5.318, 7.782, 7.579], [0.31, 5.913, 7.03], [3.46, 8.271, 5.904], [2.692, 3.028, 11.547], [8.858, 8.914, 8.73], [5.643, 9.071, 8.512], [2.868, 8.636, 10.641], [2.117, 8.838, 8.33], [7.311, 4.863, 5.241], [4.976, 3.59, 5.189], [1.847, 2.175, 7.533], [2.095, 8.552, 6.731], [9.403, 7.49, 9.291], [10.434, 9.241, 12.373], [7.579, 0.541, 9.859], [9.296, 1.217, 6.071], [9.546, 6.646, 12.4], [3.235, 3.906, 9.204], [4.357, 10.012, 8.83], [9.771, 6.56, 8.056], [8.271, 6.657, 10.089], [6.4, 3.652, 8.022], [5.002, 7.804, 5.979], [8.697, 2.614, 5.495], [0.163, 7.668, 10.304], [8.28, 0.032, 5.522], [10.102, 0.145, 10.094], [8.65, 0.619, 12.255], [3.065, 5.84, 10.978], [8.896, 0.025, 9.014], [7.242, 0.734, 11.457], [1.71, 7.335, 12.5], [6.719, 10.214, 5.926], [3.318, 1.574, 5.667], [5.481, 2.404, 7.451], [0.739, 1.319, 12.015], [10.113, 0.189, 11.722], [8.514, 4.124, 6.053], [2.389, 0.663, 10.049], [6.064, 8.851, 5.301], [6.46, 3.739, 11.189], [7.09, 7.512, 12.22], [1.253, 4.799, 7.763], [3.085, 7.356, 11.59], [6.322, 2.083, 25.069], [8.77, 9.088, 22.75], [7.787, 2.08, 26.462], [10.047, 3.968, 18.894], [10.212, 3.89, 23.18], [1.069, 5.583, 25.072], [1.07, 9.087, 25.069], [1.072, 2.086, 25.079], [9.045, 9.096, 24.871], [3.833, 7.337, 26.828], [7.646, 7.332, 23.024], [10.082, 9.0, 21.217], [2.11, 5.684, 21.208], [6.64, 3.828, 26.891], [3.796, 9.097, 24.872], [0.828, 0.162, 21.319], [7.441, 2.074, 21.213], [3.832, 3.835, 26.839], [5.209, 7.331, 25.362], [7.792, 5.58, 26.461], [2.838, -0.224, 13.406], [1.395, 7.336, 26.881], [9.048, 2.084, 24.88], [5.203, 0.333, 25.361], [6.249, 3.831, 21.609], [0.825, 0.263, 19.258], [5.035, 4.784, 17.392], [10.454, 0.336, 25.364], [4.95, 0.34, 23.231], [6.199, 7.338, 21.605], [3.508, 9.118, 22.7], [6.645, 7.331, 26.887], [3.532, 5.59, 22.704], [6.24, 0.339, 21.617], [7.792, 9.085, 26.458], [3.663, 2.092, 22.809], [10.178, 0.287, 23.148], [2.44, 0.534, 22.591], [2.542, 5.583, 26.458], [6.319, 9.082, 25.072], [2.54, 2.084, 26.466], [9.079, 3.835, 26.835], [2.431, 3.699, 22.724], [1.388, 0.333, 26.89], [8.263, 1.779, 17.458], [4.903, 5.578, 21.26], [2.424, 7.338, 23.055], [7.692, 3.816, 23.014], [9.079, 0.332, 26.836], [10.184, 7.325, 23.216], [4.97, 3.852, 23.224], [8.776, 5.586, 22.75], [6.636, 0.333, 26.887], [6.848, 7.275, 16.18], [3.83, 0.336, 26.835], [1.391, 3.837, 26.893], [10.457, 7.336, 25.359], [8.881, 2.074, 22.724], [0.959, 7.334, 21.613], [10.456, 3.832, 25.367], [7.364, 5.579, 21.218], [9.046, 5.586, 24.875], [9.084, 7.337, 26.828], [3.799, 5.581, 24.875], [2.541, 9.088, 26.456], [3.797, 2.088, 24.88], [5.204, 3.829, 25.366], [10.116, 5.613, 21.219], [6.32, 5.579, 25.076], [0.883, 3.975, 21.425], [4.934, 7.33, 23.195], [7.347, 9.099, 21.226], [10.101, 1.32, 16.121], [2.346, 2.225, 17.866], [4.921, 9.429, 15.29], [5.928, 0.379, 19.126], [5.55, 4.285, 18.295], [2.224, -0.637, 14.3], [3.391, 6.173, 14.905], [6.339, 3.124, 15.069], [1.462, 6.025, 16.212], [2.158, 2.257, 19.028], [9.035, 6.926, 15.498], [4.813, 7.511, 18.636], [10.414, 8.21, 18.577], [3.811, 7.645, 18.084], [4.92, 2.089, 21.269], [8.53, 5.603, 18.257], [9.191, 1.54, 16.794], [2.032, 0.975, 19.698], [2.424, 6.1, 15.559], [7.216, 3.879, 15.188], [6.006, 9.834, 15.245], [2.108, 3.229, 19.873], [1.602, 9.439, 15.18], [4.891, 9.097, 21.28], [9.621, 8.823, 18.021], [5.464, 2.371, 14.958], [2.098, 8.985, 21.217], [6.098, 3.761, 19.184], [7.1, -0.274, 15.204], [5.47, 0.531, 18.099], [5.849, 7.368, 19.169], [0.688, 7.517, 19.106], [7.945, 7.1, 15.841], [10.399, 2.113, 21.318], [9.29, 4.795, 18.588], [7.665, 0.354, 23.038]]}, "run_times": ["melt and quench of 2 cells with the learned potential PET-MAD, 64 runs (180 atoms): 2,877 to 6,051 s each on 4 vCPUs (AMD EPYC, Intel Xeon).", "r²SCAN relaxation, 117 runs (180 atoms): 285 to 1,718 s each on 16 vCPUs (AMD EPYC, Intel Xeon).", "HSE06 single point, 3 runs (180 atoms): 545 to 676 s each on 16 vCPUs (AMD EPYC).", "r²SCAN relaxation, 4 runs (180 atoms): 902 to 1,943 s each on 16 vCPUs (AMD EPYC, Intel Xeon)."]}